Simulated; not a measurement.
{"formula": "CuInS2", "space_group": "I-42d", "property": "barrier to an ion's migration", "of": {"ion": "Cu", "charge": 1, "mechanism": "interstitial", "path": "the easiest"}, "method": {"name": "HSE06 in a supercell, on paths from nudged elastic bands in the learned potential PET-MAD", "program": "The DFT code, with UPET 0.3.1 and ASE 3.30 for the paths", "known_error": "In our tests on 21 barriers of charged defects in insulators, nearly all of them vacancies, HSE06 missed the measured one by 0.16 eV on average and was too low in 17, where r²SCAN missed by 0.13 eV."}, "notes": ["The barrier is the least energy, above the lowest form of one isolated interstitial, at which the hops that were found join into an endless path. The energy to make the interstitial, its binding to other defects, and zero-point motion are left out.", "The supercell has 64 atoms and repeats every 11.0 Å, with the crystal's lattice held. The interstitial is made by adding Cu⁺, against a uniform background charge, so no polaron goes with it. The lattice is r²SCAN's, and HSE06's own could give another barrier. The potential has no notion of charge, so its own energies may be those of another charge.", "The potential's own figures, the hops' lengths and the size corrections come from structures that the learned potential PET-MAD relaxed and DFT didn't. The potential was trained on r²SCAN, and has no notion of charge.", "Each energy has its own size correction, for the strain between the defect and its periodic copies, which the potential finds in a cell of 320 atoms.", "HSE06 samples the supercell's whole zone with a mesh of 9 k-points.", "The search follows a limited number of forms and hops, and can miss a lower path.", "Fixed settings of the search for hops, unless a run says otherwise: BFGS relaxes the defect's forms to 0.015 eV/Å or for 150 steps, whichever comes first. Each hop is first relaxed halfway along, in up to 5 of the roomiest ways past the atoms in between. Only hops that may bear on a barrier, and a few more, get a band, by one of those ways. Another way gets one only if its middle lies below that band's top, so a lower way can be missed. A band starts with 5 to 9 images between its ends, and has springs of 1 eV/Å² and the improved tangent. FIRE moves it to 0.3 eV/Å or for 25 steps, and then, with its top image climbing and looser limits for the others, to 0.04 eV/Å or for 80 steps. A band that passes a resting place is split there. A top image that hasn't settled is then moved on its own, by BFGS. A hop is given up if its ends relax to other places, if over 0.12 eV/Å is left on its top image, or if an atom jumps over 2.2 Å between images. In a larger cell BFGS relaxes each form and saddle to 0.01 eV/Å or for 110 steps, with a saddle kept from moving along its unstable mode, or along its band if none is found. It counts as lost there if its fastest atom's distance to one of its 4 nearest neighbours changes by over 0.3 Å. Any band still running 120 minutes into the search is stopped, and so is any relaxation at 180 minutes.", "Fixed settings of the denser bands in PET-MAD: up to 12 hops that still have no saddle, and may decide the easiest path or the barrier that was asked for, get such bands from two starts, and keep the lower. Those have 7 to 35 images between their ends, whatever number the run has set, and springs of 5 eV/Å². FIRE moves them whole for up to 250 steps, and only then do their top images climb, by BFGS. They are given up 220 minutes into the search, and in this potential the search's other two limits on time are 180 minutes longer than usual.", "Fixed settings of DFT's correction of a hop: it takes up to 10 quasi-Newton steps, which start from the potential's force constants and move no atom over 0.2 Å. They end once the next is predicted to change the energy by under 0.02 eV, or 0.06 after the last that is allowed, and that change is added. A saddle whose first forces reach 0.15 eV/Å (rms) is also tested by a step off it, if any step is left. HSE06 takes its own such steps after the semilocal functional's, from that one's geometry and force constants wherever it has settled the cell.", "The remaining notes are on the crystal's structure and ground state.", "r²SCAN puts Cu's and Ag's filled d levels too high, so such a compound's gap is typically 0.6 to 1.1 eV too narrow, and can close."], "caution": "Some of these results are doubtful; see the notes after them.", "values": {"barrier_eV": 0.11, "path_crosses_the_crystal": "along a, or along a like direction in a separate row", "hops_calculated_in_DFT": [{"between": "form A and form B", "atoms_move_by_Å": [1.56, 1.2], "saddle_above_the_lowest_form_eV": 0.11}], "energy_above_the_lowest_form_eV": {"form A": 0.0, "form B": 0.07}, "neighbours_of_the_ion_that_moves_farthest": {"at_the_limiting_saddle": "2 S at 2.14 to 2.18 Å, 1 more S at 3.01 Å and 3 In at 3.05 to 3.39 Å", "nearest_other_atom_there": "Cu at 2.42 Å", "nearest_S_there_had_they_not_moved": "1.76 to 2.14 Å"}, "size_correction_in_the_barrier_eV": -0.02, "by_the_learned_potential_alone": {"barrier_eV": 0.08, "energies_along_the_limiting_hop_without_size_correction_eV": [0.0, 0.07, 0.07, 0.06, 0.07, 0.1, 0.08], "limiting_hop_bows_by_Å": 0.5}}, "structure": {"cell": {"a": 5.522, "c": 11.131}, "sites": [["Cu", "4a", 0, 0, 0], ["In", "4b", 0, 0, 0.5], ["S", "8d", 0.2217, 0.25, 0.125]], "relaxed_in": "r²SCAN", "starting_structure": "a measured one from the Crystallography Open Database"}, "ground_state": {"method": "r²SCAN", "program": "dft", "energy_above_hull_meV_per_atom": 0, "magnetic_order": "none"}, "notes_on_the_results": {"notes": ["As the potential relaxes it, without DFT, the interstitial can rest in several forms. Form A is at (0.50, 0.00, 0.00), with 4 S at 2.40 to 2.44 Å, 3 In at 2.88 to 2.95 Å and 3 Cu at 2.67 to 2.74 Å. Form B, which is 0.04 eV higher, is a pair of Cu atoms 2.40 Å apart, in place of one on a site of Cu. Form C, which is 0.15 eV higher, is a pair of Cu atoms 2.36 Å apart, in place of one on a site of Cu.", "For comparison, r²SCAN by the DFT code puts the limiting saddle 0.03 eV above the same form of the interstitial, with the same correction for the cell's size, where HSE06 has 0.11. r²SCAN's forces were already small for the interstitial, which it left as the potential had relaxed it.", "On the interstitial as the potential had relaxed it, HSE06 found forces of 0.24 eV/Å (rms), and took 1 step, which moved atoms by up to 0.06 Å. On the saddle as r²SCAN had relaxed it, HSE06 found forces of 0.25 eV/Å (rms), and took 1 step, which moved atoms by up to 0.05 Å.", "Of 20 candidate hops, the potential has a finished band for 17. With no correction for the cell's size, it has the limiting hop's top at 0.10 eV. The lowest hops that this calculation left to the potential are one from form A to form C, in which 2 atoms move together, by 2.05 and 1.24 Å, with its top at 0.15 eV; one from form A to form C, in which 2 atoms move together, by 2.21 and 1.34 Å, at 0.15 eV; one from form A to form C, in which 2 atoms move together, by 2.19 and 1.34 Å, at 0.18 eV. Those with no finished band include one from form C to form C, in which 3 atoms move, by 1.46, 1.24 and 1.24 Å, whose roughly relaxed middle lies at 0.42 eV.", "HSE06's barrier was sought only for the easiest path. In the semilocal functional, the easiest path takes 0.06 eV, and joining hops into one network in all three directions takes 0.17 eV without a size correction, by a calculation that rests partly on structures which only the potential relaxed.", "In the supercell the potential has 0.10 eV for the saddle that limits its own easiest path, and on the same structures, with no atom moved, a second potential, PET-OMat, has 0.07 eV."]}, "run_times": {"this_property": ["HSE06 single point (8 atoms, 75 k-points): 15 s on 16 vCPUs (AMD EPYC).", "HSE06 single point, 7 runs (65 atoms, 9 k-points, charged cell): 2.3 to 2.8 min each on 32 vCPUs (AMD EPYC), summing to 17 min.", "r²SCAN single point (8 atoms, 75 k-points): 6 s on 4 vCPUs (AMD EPYC).", "r²SCAN single point, 4 runs (65 atoms, 9 k-points, charged cell): 33 to 37 s each on 16 vCPUs (AMD EPYC), summing to 2.3 min.", "The learned potential PET-MAD, relaxations and nudged elastic bands for an interstitial's hops, then single points of the smaller cell in PET-OMat (65 atoms, at least 17 paths, minima and saddles relaxed again with 321 atoms): 29 min on 16 vCPUs (AMD EPYC).", "The learned potential PET-MAD, finite-difference Hessian to precondition DFT's steps, 3 runs (65 atoms): 47 to 54 s each on 4 vCPUs (Intel Xeon), summing to 2.5 min.", "Together these used 18 vCPU-hours."]}}